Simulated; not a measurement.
{"formula": "Cs3Mo2Br9", "space_group": "P6_3/mmc", "property": "relaxed structure and formation energy", "method": {"name": "r²SCAN+U+rVV10 (U = 2.7 eV on Mo)", "program": "dft", "known_error": "On oxides and halides with a U in our tests, it missed measured formation enthalpies by 0.03 eV per atom and volumes by 2% on average. Its competing phases and elements may have used one too. Put on one zero, their energies agreed within 0.13 meV per atom in nine of ten, but about one magnetic run in fifty ended in another state."}, "notes": ["The hull is built from a list of measured and predicted phases of these elements, in the same method. Most of those were relaxed by a learned potential and then loosely by DFT, which in a few left the potential's cell as it was.", "The energies of the metals with a U, and of O₂, F₂ and Cl₂, each have a shift that is fitted to measured formation enthalpies.", "A label such as Cs1 counts that element's sites, in the structure's order.", "The formation energy is relative to bcc Cs, Mo's fitted energy and solid Br₂.", "Our list of phases has no other structure of this formula, so none was compared.", "Its gap is called direct or indirect in the zone of the magnetic cell, which is twice as large as the crystal's primitive cell and folds its bands.", "r²SCAN+U+rVV10 can choose the wrong magnetic order, or give one to a crystal that really has none."], "caution": "Some of these results are doubtful; see the notes after them.", "structure": {"cell": {"a": 7.562, "c": 18.949}, "sites": [["Cs", "2b", 0, 0, 0.25], ["Cs", "4f", "1/3", "2/3", 0.0732], ["Mo", "4f", "1/3", "2/3", 0.6621], ["Br", "6h", 0.5046, 0.0092, 0.25], ["Br", "12k", 0.17, 0.34, 0.5878]], "relaxed_in": "r²SCAN+U+rVV10 (U = 2.7 eV on Mo)", "before_relaxation": {"source": "a measured one from the Crystallography Open Database", "space_group": "P6_3/mmc", "cell": {"a": 7.63, "c": 18.365}, "sites": [["Cs", "2b", 0, 0, 0.25], ["Cs", "4f", "1/3", "2/3", 0.0753], ["Mo", "4f", "1/3", "2/3", 0.6722], ["Br", "6h", 0.5006, 0.0012, 0.25], ["Br", "12k", 0.174, 0.348, 0.593]]}}, "values": {"formation_energy_eV_per_atom": -1.466, "energy_above_hull_meV_per_atom": 0, "band_gap_eV": 3.06, "gap_is_direct": true, "least_direct_gap_eV": 3.06, "density_g_per_cm3": 4.63, "volume_Å3_per_atom": 33.52, "magnetic_order": "antiferromagnetic", "kind_of_order_is_decided_in_this_method": true, "net_moment_μB_per_formula_unit": 0.0, "dimensions_of_bonding": 3, "is_polar": false, "nearest_neighbours_Å": {"Mo–Br": 2.56, "Cs–Br": 3.73}, "neighbours": {"Cs1": "12 Br (6 at 3.78 and 6 at 3.80 Å) [CsBr₁₂ anticuboctahedron]", "Cs2": "12 Br (3 at 3.73, 6 at 3.79 and 3 at 4.03 Å) [CsBr₁₂ cuboctahedron]", "Mo": "6 Br (3 at 2.56 and 3 at 2.70 Å) and 1 Mo at 3.33 Å [MoBr₆ octahedron, angles 86 to 93°]", "Br1": "2 Mo at 2.70 Å (76° apart) and 4 Cs (2 at 3.78 and 2 at 4.03 Å)", "Br2": "1 Mo at 2.56 Å and 4 Cs (1 at 3.73, 2 at 3.79 and 1 at 3.80 Å)"}, "lowest_mixture_of_other_formulas": [{"formula": "MoBr3", "space_group": "R-3", "share_of_atoms": 0.571, "formation_energy_eV_per_atom": -0.895, "structure_is_by_analogy": true}, {"formula": "CsBr", "space_group": "Pm-3m", "share_of_atoms": 0.429, "formation_energy_eV_per_atom": -2.06, "structure_is_from": "the Materials Project"}], "energy_above_that_mixture_meV_per_atom": -71}, "measured": ["Measured at an unlisted temperature: a = 7.630 Å and c = 18.365 Å (Stranger et al., Journal of Solid State Chemistry 69, 162, 1987; COD 1530831). The relaxed volume is 1.4% larger. In the measured cell, the relaxed fractional coordinates put every atom within 0.19 Å of its measured place. One Mo atom's nearest Mo in the measured crystal lies at 2.86 Å, and in the relaxed one those two lie 3.33 Å apart. Either the calculation or the measurement may be at fault, since published coordinates are often much less sure than the cell.", "Measured: volume 33.18 Å³/atom (diffraction)."], "notes_on_the_results": {"notes": ["DFT reaches this structure both by itself and after a learned potential has taken the relaxation's first steps. No distortion of lower symmetry was looked for, except any that an order of spins or orbitals brings, so the crystal may be unstable against one.", "Through its 6 Br, Mo shares a face with 1 Mo. That count leaves out Cs.", "Occupations of the d shells' natural orbitals, out of 1 for each spin, with U = 2.7 eV on Mo: Mo, majority 0.99 × 2, 0.98, 0.40, 0.39 and minority 0.30 × 2, 0.11, 0.10 × 2.", "A U works against bonds between atoms of Mo or W, and favours moments in their place. In our tests the U stretched the Mo–Mo pairs of four halides 0.6 to 0.7 Å beyond their measured lengths, which r²SCAN alone missed by 0.2 to 0.3. It stretched two other crystals' by 0.2, and left several as they were. In this crystal, atoms of Mo or W have moments, and their polyhedra share edges or faces. Not all such neighbours really bond. But if these do, their moments, their couplings and the gap may be false, and a form with shorter bonds may be more stable.", "The gap in r²SCAN+U+rVV10 may be too narrow, but a U on Mo or W can also open a gap in a crystal that is really a metal."]}, "run_times": {"relaxation_and_ground_state": ["r²SCAN+U+rVV10 single point, 38 runs (spin-polarised): from 13 s (28 atoms, 18 k-points, light settings) to 2.9 min (56 atoms, 36 k-points, light settings) on 16 vCPUs (AMD EPYC), summing to 26 min.", "r²SCAN+U+rVV10 search for the lowest filling of the orbitals, 2 runs (28 atoms, 4 k-points, spin-polarised, light settings): 7.9 to 8.8 min each on 4 vCPUs (AMD EPYC).", "r²SCAN+U+rVV10 relaxation, 6 runs (spin-polarised): from 21 s (28 atoms, 18 k-points, 4 steps) to 1.9 min (28 atoms, 18 k-points, 6 steps) on 16 vCPUs (AMD EPYC), summing to 5.5 min.", "r²SCAN+U+rVV10 single point, 2 runs (28 atoms, 18 k-points, light settings): 36 to 42 s each on 4 vCPUs (AMD EPYC).", "r²SCAN+U+rVV10 single point with band energies, 2 runs (56 atoms, 30 k-points, bands at 29 k-points, spin-polarised): 2.3 to 2.7 min each on 16 vCPUs (AMD EPYC).", "Together these used 11 vCPU-hours."]}}